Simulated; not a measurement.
{"material": "amorphous Si₆₀Al₂₅B₁₅ oxynitride with 42% N", "nominal_atomic_percent": {"Al": 10.05, "B": 6.03, "N": 25.12, "O": 34.68, "Si": 24.12}, "how_its_cells_were_made": "The learned potential PET-MAD-S 1.6 cooled 6 melts of about 100 atoms (starting temperature 4000 to 4400 K) at 110 to 120 K/ps, with its pressure corrected to DFT's, to 45% of their starting temperature, and then to 300 K in a few ps. VASP, in r²SCAN+rVV10 without spin, then relaxed each glass's atoms and volume at 0 K. Springs kept the hot anions from pairing. So fast a quench leaves more disorder than a real glass has, and the composition may really crystallise or unmix.", "caution": "Some of these results are doubtful; see the notes after them.", "cell": "Number 2 of 6. One cell's values scatter about the glass's.", "atoms_in_the_cell": {"Al": 10, "B": 6, "N": 24, "O": 34, "Si": 23}, "structure": {"method": "A learned potential's quench, last relaxed in r²SCAN+rVV10 by our DFT code.", "cubic_cell_side_angstrom": 10.395, "positions_angstrom": {"Al": [[7.89, 9.33, 8.53], [3.46, 9.41, 4.11], [5.45, 9.99, 6.84], [3.8, 1.58, 3.62], [3.65, 10.0, 9.25], [9.29, 4.4, 0.78], [5.41, 10.24, 1.68], [6.01, 7.97, 3.66], [5.19, 3.38, 0.89], [0.39, 4.4, 5.68]], "B": [[3.88, 6.76, 4.95], [1.43, 0.85, 5.59], [7.24, 4.49, 6.74], [3.28, 3.56, 5.57], [6.17, 5.96, 0.06], [2.75, 2.54, 7.31]], "N": [[7.14, 6.32, 1.12], [9.85, 7.21, 8.02], [1.9, 1.35, 6.88], [4.23, 3.11, 4.49], [1.99, 3.14, 8.38], [5.57, 4.47, 2.41], [9.38, 8.42, 5.22], [3.94, 3.09, 6.77], [6.57, 3.96, 5.77], [9.83, 5.67, 4.5], [7.28, 6.63, 3.8], [9.57, 5.73, 9.96], [4.93, 0.47, 8.39], [3.36, 8.31, 8.51], [4.93, 0.12, 3.45], [6.0, 4.6, 10.1], [0.17, 4.12, 2.1], [8.25, 8.34, 10.04], [8.06, 0.4, 3.87], [8.44, 3.15, 10.13], [7.84, 4.94, 7.9], [2.23, 9.06, 2.57], [2.24, 0.68, 4.3], [5.92, 1.12, 5.79]], "O": [[1.72, 1.23, 1.63], [1.33, 6.55, 2.23], [3.98, 0.0, 0.6], [3.13, 7.39, 0.57], [7.66, 0.66, 9.23], [6.49, 2.7, 8.26], [8.21, 4.31, 2.59], [2.9, 4.56, 2.64], [7.05, 0.25, 1.49], [5.8, 1.89, 0.21], [3.52, 3.04, 10.37], [2.28, 0.81, 9.58], [4.25, 7.77, 4.05], [0.11, 0.47, 5.55], [5.41, 6.98, 9.89], [1.75, 4.81, 0.25], [9.35, 0.83, 1.01], [2.08, 4.11, 5.4], [8.54, 8.68, 2.21], [10.23, 10.26, 3.1], [9.96, 3.18, 4.66], [1.31, 8.68, 6.67], [9.35, 9.69, 7.62], [3.43, 5.53, 8.93], [3.78, 9.41, 6.03], [4.02, 2.12, 1.97], [6.58, 8.91, 7.54], [4.39, 5.57, 4.64], [6.4, 9.06, 4.95], [3.13, 6.94, 6.05], [10.17, 1.43, 9.01], [5.96, 8.47, 1.88], [0.59, 8.13, 0.28], [0.01, 4.65, 7.32]], "Si": [[3.82, 7.01, 9.53], [9.47, 5.55, 8.24], [8.82, 6.98, 4.45], [1.56, 4.99, 1.85], [1.8, 7.86, 1.4], [10.08, 8.47, 6.9], [9.63, 4.24, 3.5], [1.43, 0.13, 2.8], [6.09, 1.38, 9.11], [8.89, 1.53, 10.02], [2.87, 8.32, 6.89], [1.25, 1.6, 8.49], [7.2, 3.88, 9.17], [3.07, 1.49, 0.71], [8.49, 10.39, 2.18], [9.72, 7.45, 9.81], [5.43, 2.74, 5.9], [2.68, 4.2, 9.5], [7.47, 8.02, 1.12], [9.45, 10.09, 4.6], [6.98, 5.41, 2.57], [4.29, 4.48, 3.45], [6.42, 0.22, 4.46]]}}, "density": {"method": "The volume that VASP's r²SCAN+rVV10 gave after the learned potential's quench.", "known_error": "It was 4% from the measured density (root mean square) in 45 oxide glasses and dense films.", "g_per_cm3": 2.75}, "thermal_conductivity": {"method": "Calculated by the harmonic theory of Allen and Feldman, in r²SCAN+rVV10 without spin, by our plane-wave PAW DFT code. That relaxed the cell's atoms again at its volume, to 0.003 eV/Å, and found its force constants by perturbation theory, at 500 eV and Γ. They were interpolated to 4×4×4 wavevectors, with the long-ranged forces of the Born charges. A mode's diffusivity sums its couplings to the others by the heat flux, and we gave that sum's delta function a Gaussian's standard deviation of 1.8 meV, which is four spacings of the lower half of the modes. The modes have Bose–Einstein statistics, and the structure is frozen at every temperature. Anharmonicity, the long free paths of sound waves, any electrons' heat and a film's interfaces are left out.", "known_error": "It usually reads low, and it failed its check on films. For about 55 bulk oxide glasses at room temperature, it gave a median 0.8 of the measured value, and 0.65 to 1.1 for eight in ten. About a quarter of those were measured as diffusivities, which we multiplied by our own heat capacities. For 19 oxide and nitride films the median was 0.8 too, but that range was 0.5 to 1.6, and it predicted the changes between one laboratory's films no better than assuming none. In–Zn and In–Ga–Zn oxides read 0.45 to 0.75, and no oxide of Hf or Zr could be checked. Other temperatures are nearly unchecked, and the cold values can be much lower still, as Si₃N₄'s was at 100 K.", "at_300_k_w_per_m_k": 1.13, "along_x_y_and_z_at_300_k_w_per_m_k": [1.21, 1.0, 1.17], "by_temperature_w_per_m_k": {"100 K": 0.449, "150 K": 0.695, "200 K": 0.882, "250 K": 1.02, "300 K": 1.13, "400 K": 1.27, "500 K": 1.36, "600 K": 1.42}}, "dielectric_response": {"method": "Perturbation theory in r²SCAN+rVV10 by our DFT code, on a shifted 2×2×2 mesh, with the ions' part from the harmonic modes at Γ. One soft mode can dominate that part in a cell.", "known_error": "These weren't themselves checked against measurements. In 356 oxide cells both constants were a median 2% above those of a method in VASP, whose static constant erred by about 25% against measured oxides. That one was 1.6 to 1.8 times too high for five of nine films with much La or Zr, and only 0.4 to 0.6 of the four highest measured constants, those of Nb₂O₅, SrTa₂O₆, LaLuO₃ and a bismuth borate.", "electronic_dielectric_constant": 3.08, "static_dielectric_constant": 6.74, "mean_born_charges_e": {"Al": 2.73, "B": 2.1, "N": -2.15, "O": -1.87, "Si": 3.27}}, "notes_on_the_results": {"caution": ["In this cell, as last relaxed in r²SCAN+rVV10 by our DFT code, boron has only two neighbours within 2 Å at 1 of 6 sites. The learned potential's fast quench often leaves such atoms, which a real glass needn't have. In r²SCAN+rVV10, cells with them typically have a harmonic mode at 1,800 to 2,100 cm⁻¹, which cells without them lack."]}, "run_times": ["r²SCAN+rVV10 relaxation, perturbation theory with a field and Allen–Feldman sums in our DFT code (97 atoms): 325 s on 16 vCPUs (AMD EPYC)."]}